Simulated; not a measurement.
{"material": "amorphous Sn₇₆In₂₄ oxide", "nominal_atomic_percent": {"In": 8.33, "O": 65.28, "Sn": 26.39}, "how_its_cells_were_made": "The learned potential PET-MAD-S 1.6 cooled 6 melts of about 98 atoms (starting temperature 3400 to 4000 K) at 75 to 88 K/ps, with its pressure corrected to DFT's, to 45% of their starting temperature, and then to 300 K in a few ps. VASP, in r²SCAN+rVV10 without spin, then relaxed each glass's atoms and volume at 0 K. Springs kept the hot anions from pairing. So fast a quench leaves more disorder than a real glass has, and the composition may really crystallise or unmix.", "cells": 6, "density": {"method": "The volume that VASP's r²SCAN+rVV10 gave after the learned potential's quench.", "known_error": "It was 4% from the measured density (root mean square) in 45 oxide glasses and dense films.", "g_per_cm3": 6.74}, "thermal_conductivity": {"method": "Calculated by the harmonic theory of Allen and Feldman, in r²SCAN+rVV10 without spin, by our plane-wave PAW DFT code. That relaxed each cell's atoms again at its volume, to 0.003 eV/Å, and found its force constants by perturbation theory, at 500 eV and Γ. They were interpolated to 4×4×4 wavevectors, with the long-ranged forces of the Born charges. A mode's diffusivity sums its couplings to the others by the heat flux, and we gave that sum's delta function a Gaussian's standard deviation of 1.1 meV, which is four spacings of the lower half of the modes. The modes have Bose–Einstein statistics, and the structure is frozen at every temperature. Anharmonicity, the long free paths of sound waves, any electrons' heat and a film's interfaces are left out.", "known_error": "It usually reads low, and it failed its check on films. For about 55 bulk oxide glasses at room temperature, it gave a median 0.8 of the measured value, and 0.65 to 1.1 for eight in ten. About a quarter of those were measured as diffusivities, which we multiplied by our own heat capacities. For 19 oxide and nitride films the median was 0.8 too, but that range was 0.5 to 1.6, and it predicted the changes between one laboratory's films no better than assuming none. In–Zn and In–Ga–Zn oxides read 0.45 to 0.75, and no oxide of Hf or Zr could be checked. Other temperatures are nearly unchecked, and the cold values can be much lower still, as Si₃N₄'s was at 100 K.", "numerical_tests": "In tests on three to fourteen oxide cells each, other k-points, a higher cutoff or HSE06 moved the value at 300 K by under 2%. Twice the atoms moved Al₂O₃'s by 2%, and SiO₂'s by −1 ± 8%. VASP's force constants, with our own sum, agreed within 3% in two cells.", "at_300_k_w_per_m_k": 0.843, "its_standard_error_over_the_cells": 0.02, "by_cell_at_300_k_w_per_m_k": {"1": 0.888, "2": 0.817, "3": 0.823, "4": 0.875, "5": 0.785, "6": 0.869}, "thermal_diffusivity_at_300_k_mm2_per_s": 0.339, "by_temperature_w_per_m_k": {"100 K": 0.454, "150 K": 0.607, "200 K": 0.715, "250 K": 0.79, "300 K": 0.843, "400 K": 0.908, "500 K": 0.944, "600 K": 0.965}}, "minimum_thermal_conductivity": {"method": "Cahill and Pohl's formula, for comparison, with the speeds of sound from Voigt's averages of VASP's r²SCAN+rVV10 elastic constants. For those a learned potential proposed how the ions follow a strain.", "known_error": "For about 75 oxides and nitrides, the value at 300 K was a median 1.0 times the measured one, and 0.7 to 1.6 for eight in ten. Such cells' Young's moduli average about a fifth under the measured ones, so the speeds are probably a tenth low.", "longitudinal_and_transverse_speeds_km_per_s": [5.29, 2.67], "at_300_k_w_per_m_k": 0.96, "at_high_temperature_w_per_m_k": 1.1}, "thermodynamics": {"method": "Our harmonic sums over the same r²SCAN+rVV10 modes of our DFT code, at constant volume.", "known_error": "They weren't checked against measurements. They leave out anharmonicity, expansion, the glass transition and the configurational entropy.", "heat_capacity_j_per_g_k": {"100 K": 0.156, "150 K": 0.232, "200 K": 0.292, "250 K": 0.337, "300 K": 0.369, "400 K": 0.411, "500 K": 0.435, "600 K": 0.449}, "vibrational_entropy_at_300_k_j_per_k_and_mole_of_atoms": 20.2, "zero_point_energy_mev_per_atom": 67.2}, "vibrations": {"method": "Our sums over the same harmonic r²SCAN+rVV10 modes and Allen–Feldman diffusivities of our DFT code, with the cells pooled. A participation ratio is 1 where all atoms share a mode's energy equally.", "known_error": "They weren't checked against measurements. In four cells of various glasses, VASP's wavenumbers agreed within about 5 cm⁻¹ (root mean square). So small a cell describes the lowest band poorly, and overstates a localised mode's participation ratio.", "columns": ["per cent of the modes", "their mean diffusivity in mm²/s", "per cent of the conductivity at 300 K", "their mean participation ratio at Γ", "per cent of the infrared intensity at Γ, by the Born charges of every cell"], "by_wavenumber_per_cm": {"0 to 50": [1.5, 0.924, 5.5, 0.13, 0.3], "50 to 100": [7.5, 0.531, 15.3, 0.27, 1.2], "100 to 150": [10.3, 0.453, 17.6, 0.3, 1.9], "150 to 200": [9.5, 0.413, 14.5, 0.38, 4.6], "200 to 250": [9.6, 0.333, 11.3, 0.4, 7.4], "250 to 300": [8.2, 0.264, 7.4, 0.4, 9.1], "300 to 350": [6.3, 0.224, 4.5, 0.33, 8.8], "350 to 400": [5.5, 0.219, 3.6, 0.28, 8.6], "400 to 450": [5.7, 0.242, 3.8, 0.27, 10.6], "450 to 500": [6.4, 0.268, 4.4, 0.28, 11.9], "500 to 550": [6.2, 0.265, 3.9, 0.27, 13.2], "550 to 600": [6.0, 0.261, 3.4, 0.26, 7.9], "600 to 650": [5.3, 0.243, 2.5, 0.22, 5.8], "650 to 700": [4.9, 0.185, 1.6, 0.19, 3.8], "700 to 750": [4.4, 0.112, 0.8, 0.12, 3.1], "750 to 800": [1.9, 0.054, 0.1, 0.05, 1.4], "800 to 850": [0.6, 0.008, 0.0, 0.02, 0.5], "850 to 900": [0.2, 0.01, 0.0, 0.01, 0.1]}}, "dielectric_response": {"method": "Perturbation theory in r²SCAN+rVV10 by our DFT code, on a shifted 2×2×2 mesh, with the ions' part from the harmonic modes at Γ. One soft mode can dominate that part in a cell, so these are medians over every cell.", "known_error": "These weren't themselves checked against measurements. In 356 oxide cells both constants were a median 2% above those of a method in VASP, whose static constant erred by about 25% against measured oxides. That one was 1.6 to 1.8 times too high for five of nine films with much La or Zr, and only 0.4 to 0.6 of the four highest measured constants, those of Nb₂O₅, SrTa₂O₆, LaLuO₃ and a bismuth borate.", "electronic_dielectric_constant": 4.46, "static_dielectric_constant": 16.2, "mean_born_charges_e": {"In": 3.41, "O": -2.11, "Sn": 4.15}}, "run_times": ["r²SCAN+rVV10 relaxation, perturbation theory with a field and Allen–Feldman sums in our DFT code, 6 runs (98 atoms): 561 to 720 s each on 16 vCPUs (AMD EPYC)."]}